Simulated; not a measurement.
{"formula": "Li2IrO3", "space_group": "C2/m", "property": "the optical frequencies, with the atoms that move in each", "method": {"name": "lattice dynamics at Γ, starting from the crystal as relaxed in rev-vdW-DF2", "program": "VASP 6.6.1", "run_in": "rev-vdW-DF2", "as_run": ["VASP calculated the vibrations at Γ from displacements in rev-vdW-DF2, for the relaxed crystal, in its magnetic order."], "in_general": "The harmonic frequencies at the zone centre of the primitive cell are calculated in the ground state's own method and magnetic order, for a metal or an insulator. They leave out the longitudinal shift, anharmonicity and the rest of the zone, so they can't show that a crystal is stable. Against 15 or more crystals' measurements, r²SCAN's and HSE06's highest frequency was typically 2 or 3% off, more if soft. Our DFT code gives the force constants, or VASP the forces on displaced atoms, from which our own scripts take them. The scripts impose the crystal's symmetry and the acoustic sum rule, and find the modes.", "caveats": ["The ground state's runs didn't search the filling of the open d or f shell, so a state of lower energy, perhaps with a gap, may have been missed."]}, "notes": ["VASP calculated the vibrations at Γ from displacements in rev-vdW-DF2, for the relaxed crystal, in its magnetic order."], "caution": "Some of these results are doubtful; see the notes after them.", "values": {"lowest_optical_vibration_at_Γ_in_cm⁻¹": -49, "highest_vibration_at_Γ_without_the_longitudinal_shift_in_cm⁻¹": 593}, "structure": {"cell": {"a": 5.054, "b": 8.948, "c": 5.118, "beta": 109}, "sites": [["Li", "2a", 0, 0, 0], ["Li", "2d", 0, 0.5, 0.5], ["Li", "4g", 0, 0.3405, 0], ["Ir", "4h", 0, 0.1688, 0.5], ["O", "4i", 0.2319, 0, 0.7324], ["O", "8j", 0.2496, 0.1701, 0.2594]], "relaxed_in": "rev-vdW-DF2", "starting_structure": "a calculated one from the Open Quantum Materials Database"}, "notes_on_the_results": {"notes": ["Optical vibrations at Γ in cm⁻¹, each with the element that has the largest share of its kinetic energy: 49i (79% Ir), 154 (80% Ir), 158 (91% Ir), 192 (95% Li), 198 (93% Li), 229 (73% Li), 273 (95% O), 276 (76% O), 287 (96% Li), 292 (80% O), 306 (94% Li), 316 (93% Li), 317 (74% Li), 318 (89% O), 330 (69% O), 331 (97% Li), 334 (67% Li), 374 (88% Li), 383 (96% O), 385 (82% Li), 418 (85% Li), 445 (90% O), 477 (79% O), 487 (88% O), 491 (74% O), 495 (79% O), 499 (91% O), 516 (94% O), 527 (100% O), 528 (100% O), 529 (60% O), 534 (98% O), 593 (100% O).", "The lowest frequency is too near zero to tell whether the crystal would distort, since for such a vibration a real one under 50 cm⁻¹ can't be told from an imaginary one.", "By site, the lowest vibration's kinetic energy is 79% Ir and 15% O2.", "With an imaginary vibration, no element's frequency in step with its copies is given, nor the root mean square of all."], "on_the_method": {"caveats": ["The lowest frequency is too near zero to tell whether the crystal would distort, since for such a vibration a real one under 50 cm⁻¹ can't be told from an imaginary one."]}}, "run_times": {"this_calculation": ["VASP, rev-vdW-DF2 forces in one displaced cell for Γ phonons, 26 runs (12 atoms, 864 k-points, spin-polarised): 7.5 to 24 min each on 16 vCPUs, summing to 7.1 h."]}}